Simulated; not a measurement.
{"material": "In(101) on LiNbO₃(11−20) (lithium niobate structure)", "family": "metal films on oxides and halides", "design": {"metal": "In(101)", "substrate": "LiNbO3(11-20)"}, "interface": "In(101) on LiNbO₃(11−20) (lithium niobate structure)", "metal_structure": "body-centred tetragonal", "model": "A clean film on a clean face, at 0 K. It is strained to a common cell with at least six of its atoms to a layer, and never to a smaller one or a multiple of that, even where the two lattices match, so it usually meets the face at many different sites. The work of adhesion is the work to part them, or twice the metal's surface energy if that is less. The contact angle follows from it by the Young–Dupré equation.", "method": "r²SCAN+rVV10 with PAW at 450 eV, in the DFT code. The learned potential PET-MAD searched for the face's reconstruction and the film's placing, and DFT relaxed the lowest that it found, with the ceramic's lower half held and the film's outer layers rigid. There is no dipole correction. Each material's crystal and surface energy, and an insulator's band edges, were calculated once beforehand, and aren't among this design's timed runs.", "check_against_measurements": {"summary": "The work of adhesion was compared with published wetting, mostly read at second hand (Harding 1970, Ogino 1973, Li 1992, Gladkikh 2015, and others). Nearly all is of liquid drops, whose works were divided by 0.78, the median ratio of the liquids' measured tensions to the calculated surface energies. On 46 pairs, changes were 0.73 J/m² off, against 0.84 for predicting none, but changes of substrate alone were no better than predicting none, and Fe, Co and Ni on silica came out about 1 J/m² too low. So the least change is supported only for a change of metal. A single contact angle, fitted to all pairs, does better, at 0.60. Pairs that reacted in the laboratory were left out, though some are allowed here, such as Ti on MgO. The angle was not scored, and the height and the barrier are unchecked. Three pairs that were found later, on Y₂O₃ and BaTiO₃, were missed by 0.4 to 0.6 J/m², and leave those figures nearly as they are. Only 16 of the listed crystals were compared, so the rest are unchecked, as are films of Sb, Bi and compounds.", "properties": {"work of adhesion": {"bar": "missed, with an error in a change of 0.73 J/m² where at most 0.45 was allowed, and 73% of signs right where 80% were needed", "least_change_taken_as_resolved": "0.8 J/m²"}}, "failed": {"a work of adhesion's change between two substrates": "an error in a change of 0.68 J/m², against a bar of 0.45 and 0.60 for predicting no change"}}, "warnings": ["A barrier below about 1 eV may be no barrier at all, since r²SCAN's Fermi level stops near its own conduction edge, which lies up to 0.8 eV below HSE06's.", "There is no Hubbard U, and no spin unless the metal is a magnet, so electrons that pass to the oxide's cations are poorly described."], "work_of_adhesion_J_per_m2": 0.48, "work_to_part_J_per_m2": 0.48, "work_to_part_before_sides_relax_J_per_m2": 0.69, "work_to_part_by_PET_MAD_J_per_m2": 0.37, "given_back_as_sides_relax_J_per_m2": {"film": 0.02, "ceramic": 0.18}, "contact_angle_degrees": 94, "metal_surface_energy_J_per_m2": 0.52, "ceramic_surface_energy_mean_of_both_faces_J_per_m2": 1.41, "first_layer_above_highest_ceramic_atom_angstrom": 2.37, "first_layer_to_nearest_ceramic_atom": {"In–O": {"least_angstrom": 2.29, "mean_angstrom": 2.93, "film_atoms": 9, "film_atoms_near_the_least": 4, "near_means_within_angstrom": 0.35}, "In–Li": {"least_angstrom": 3.42, "mean_angstrom": 3.7, "film_atoms": 9, "film_atoms_near_the_least": 7, "near_means_within_angstrom": 0.35}, "In–Nb": {"least_angstrom": 3.77, "mean_angstrom": 3.95, "film_atoms": 9, "film_atoms_near_the_least": 7, "near_means_within_angstrom": 0.35}}, "in_the_top_angstrom_of_a_cell_of_the_bare_face": "3 O, 2 Li and 2 Nb", "area_angstrom2": 81.8, "film_principal_strains": [0.0035, -0.047], "angle_as_laid_between_film_shortest_in_plane_bond_and_face_shortest_repeat_degrees": 32.6, "k_mesh": [5, 2, 1], "electron_barrier_with_HSE06_edges_eV": 0.52, "ceramic_HSE06_gap_on_its_mesh_eV": 5.07, "barrier_range_over_the_middle_atoms_eV": 0.62, "barrier_definition": "The bulk's HSE06 conduction edge, lined up on the electrostatic potential at the slab's middle atoms, less the slab's r²SCAN+rVV10 Fermi level. The range is the span of those atoms' line-ups. That span is between single sites of a thin, relaxed slab, and isn't the mean's error. In 173 test designs the innermost atoms alone moved the mean by at most about 0.25 eV.", "bulk_HSE06_and_r2SCAN_edges_seconds_on_16_CPUs": 8, "crystals": ["LiNbO₃ is indexed in R3c, with a = 5.114 Å, c = 13.845 Å, as DFT relaxed it. It started from the Crystallography Open Database's entry 2101175, which PET-MAD relaxed first."], "structure_relaxed_by_PET_MAD": {"cell_angstrom": [[0.515, 5.455, 0.0], [-14.99, 0.0, 0.0], [0.0, 0.0, 31.544]], "elements": ["O", "O", "O", "O", "O", "O", "Li", "Li", "Li", "Li", "Nb", "Nb", "Nb", "Nb", "O", "O", "O", "O", "O", "O", "O", "O", "O", "O", "O", "O", "Li", "Li", "Li", "Li", "Nb", "Nb", "Nb", "Nb", "O", "O", "O", "O", "O", "O", "O", "O", "O", "O", "O", "O", "Li", "Li", "Li", "Li", "Nb", "Nb", "Nb", "Nb", "O", "O", "O", "O", "O", "O", "O", "O", "O", "O", "O", "O", "Li", "Li", "Li", "Li", "Nb", "Nb", "Nb", "Nb", "O", "O", "O", "O", "O", "O", "In", "In", "In", "In", "In", "In", "In", "In", "In", "In", "In", "In", "In", "In", "In", "In", "In", "In", "In", "In", "In", "In", "In", "In", "In", "In", "In", "In", "In", "In", "In", "In", "In", "In", "In", "In"], "positions_angstrom": [[-4.633, 1.416, 5.5], [-12.128, 1.416, 5.5], [-1.121, 5.094, 5.59], [-8.616, 5.094, 5.59], [-6.816, 3.083, 5.725], [-14.311, 3.083, 5.725], [-7.357, 0.466, 6.167], [-14.852, 0.466, 6.167], [-3.502, 0.106, 6.216], [-10.997, 0.106, 6.216], [-1.088, 3.549, 6.498], [-8.583, 3.549, 6.498], [-5.017, 2.871, 6.416], [-12.512, 2.871, 6.416], [-3.074, 3.46, 6.51], [-10.569, 3.46, 6.51], [-5.31, 4.953, 7.259], [-12.805, 4.953, 7.259], [-0.881, 1.581, 7.388], [-8.376, 1.581, 7.388], [-0.586, 4.25, 8.132], [-8.082, 4.25, 8.132], [-5.418, 2.232, 8.112], [-12.914, 2.232, 8.112], [-3.365, 0.577, 8.302], [-10.86, 0.577, 8.302], [-3.597, 2.664, 9.195], [-11.092, 2.664, 9.195], [-7.146, 2.773, 9.07], [-14.641, 2.773, 9.07], [-5.379, 0.254, 8.887], [-12.874, 0.254, 8.887], [-1.577, 0.672, 8.903], [-9.072, 0.672, 8.903], [-7.087, 0.601, 9.646], [-14.582, 0.601, 9.646], [-1.732, 2.273, 9.888], [-9.227, 2.273, 9.888], [-4.318, 4.294, 9.973], [-11.813, 4.294, 9.973], [-4.61, 1.574, 10.597], [-12.093, 1.554, 10.587], [-1.465, 5.012, 10.692], [-8.992, 5.022, 10.665], [-6.815, 3.298, 10.993], [-14.325, 3.366, 11.002], [-7.436, 0.082, 11.424], [-14.816, 0.081, 11.42], [-3.277, 5.442, 11.389], [-10.838, 5.397, 11.363], [-1.31, 3.359, 11.556], [-8.805, 3.406, 11.579], [-5.047, 3.026, 11.633], [-12.537, 3.017, 11.616], [-3.097, 3.32, 12.231], [-10.595, 3.325, 12.233], [-5.273, 4.977, 12.407], [-12.666, 5.013, 12.437], [-0.778, 1.554, 12.466], [-8.338, 1.534, 12.46], [-0.721, 4.158, 13.379], [-8.207, 4.31, 13.201], [-5.453, 2.316, 13.448], [-12.91, 2.262, 13.29], [-3.365, 0.582, 13.174], [-10.823, 0.752, 13.992], [-3.229, 3.096, 14.273], [-10.909, 2.835, 14.179], [-7.132, 3.222, 14.337], [-14.617, 2.678, 14.108], [-5.328, 0.351, 13.979], [-12.839, 0.247, 14.114], [-1.609, 0.586, 13.819], [-8.89, 0.747, 14.018], [-7.07, 0.222, 14.767], [-14.552, 0.69, 14.721], [-2.061, 1.771, 15.179], [-8.801, 2.264, 15.104], [-3.96, 4.662, 15.143], [-11.906, 4.223, 15.12], [-3.743, 4.725, 17.486], [-7.042, 5.26, 17.824], [-10.31, 6.111, 17.983], [-13.547, 6.777, 17.814], [-16.753, 7.218, 17.438], [-5.011, 7.665, 17.802], [-8.797, 2.813, 17.356], [-12.108, 3.734, 17.409], [-15.464, 4.277, 17.895], [-5.804, 4.42, 20.583], [-9.072, 5.005, 20.608], [-12.397, 5.668, 20.612], [-15.705, 6.318, 20.581], [-3.951, 6.879, 20.616], [-7.234, 7.472, 20.566], [-10.5, 8.113, 20.601], [-14.268, 3.252, 20.613], [-17.566, 3.865, 20.555], [-4.464, 3.409, 23.345], [-7.738, 4.015, 23.345], [-11.012, 4.621, 23.345], [-14.286, 5.227, 23.345], [-17.56, 5.833, 23.345], [-5.844, 6.439, 23.345], [-9.117, 7.045, 23.345], [-12.391, 7.651, 23.345], [-15.665, 8.257, 23.345], [-4.443, 5.345, 26.044], [-7.717, 5.951, 26.044], [-10.991, 6.557, 26.044], [-14.265, 7.163, 26.044], [-17.539, 7.769, 26.044], [-5.822, 8.375, 26.044], [-9.611, 3.526, 26.044], [-12.885, 4.133, 26.044], [-16.159, 4.739, 26.044]]}, "structure_relaxed_by_DFT": {"cell_angstrom": [[0.515, 5.455, 0.0], [-14.99, 0.0, 0.0], [0.0, 0.0, 31.544]], "elements": ["O", "O", "O", "O", "O", "O", "Li", "Li", "Li", "Li", "Nb", "Nb", "Nb", "Nb", "O", "O", "O", "O", "O", "O", "O", "O", "O", "O", "O", "O", "Li", "Li", "Li", "Li", "Nb", "Nb", "Nb", "Nb", "O", "O", "O", "O", "O", "O", "O", "O", "O", "O", "O", "O", "Li", "Li", "Li", "Li", "Nb", "Nb", "Nb", "Nb", "O", "O", "O", "O", "O", "O", "O", "O", "O", "O", "O", "O", "Li", "Li", "Li", "Li", "Nb", "Nb", "Nb", "Nb", "O", "O", "O", "O", "O", "O", "In", "In", "In", "In", "In", "In", "In", "In", "In", "In", "In", "In", "In", "In", "In", "In", "In", "In", "In", "In", "In", "In", "In", "In", "In", "In", "In", "In", "In", "In", "In", "In", "In", "In", "In", "In"], "positions_angstrom": [[-4.633, 1.416, 5.5], [-12.128, 1.416, 5.5], [-1.121, 5.094, 5.59], [-8.616, 5.094, 5.59], [-6.816, 3.083, 5.725], [-14.311, 3.083, 5.725], [-7.357, 0.466, 6.167], [-14.852, 0.466, 6.167], [-3.502, 0.106, 6.216], [-10.997, 0.106, 6.216], [-1.088, 3.549, 6.498], [-8.583, 3.549, 6.498], [-5.017, 2.871, 6.416], [-12.512, 2.871, 6.416], [-3.074, 3.46, 6.51], [-10.569, 3.46, 6.51], [-5.31, 4.953, 7.259], [-12.805, 4.953, 7.259], [-0.881, 1.581, 7.388], [-8.376, 1.581, 7.388], [-0.586, 4.25, 8.132], [-8.082, 4.25, 8.132], [-5.418, 2.232, 8.112], [-12.914, 2.232, 8.112], [-3.365, 0.577, 8.302], [-10.86, 0.577, 8.302], [-3.597, 2.664, 9.195], [-11.092, 2.664, 9.195], [-7.146, 2.773, 9.07], [-14.641, 2.773, 9.07], [-5.379, 0.254, 8.887], [-12.874, 0.254, 8.887], [-1.577, 0.672, 8.903], [-9.072, 0.672, 8.903], [-7.087, 0.601, 9.646], [-14.582, 0.601, 9.646], [-1.732, 2.273, 9.888], [-9.227, 2.273, 9.888], [-4.318, 4.294, 9.973], [-11.813, 4.294, 9.973], [-4.631, 1.566, 10.578], [-12.102, 1.546, 10.558], [-1.45, 5.02, 10.661], [-8.985, 5.018, 10.617], [-6.82, 3.302, 10.971], [-14.308, 3.363, 10.978], [-7.431, 0.071, 11.439], [-14.81, 0.091, 11.431], [-3.277, 5.45, 11.407], [-10.813, 5.402, 11.348], [-1.288, 3.363, 11.56], [-8.774, 3.397, 11.582], [-5.039, 3.017, 11.663], [-12.532, 3.013, 11.626], [-3.11, 3.32, 12.203], [-10.596, 3.317, 12.208], [-5.274, 4.974, 12.424], [-12.657, 5.008, 12.422], [-0.791, 1.541, 12.439], [-8.365, 1.523, 12.431], [-0.72, 4.159, 13.358], [-8.212, 4.329, 13.156], [-5.502, 2.308, 13.419], [-12.918, 2.257, 13.278], [-3.374, 0.586, 13.22], [-10.827, 0.75, 14.03], [-3.081, 3.206, 14.248], [-10.895, 2.833, 14.179], [-7.102, 3.356, 14.399], [-14.616, 2.721, 14.202], [-5.326, 0.357, 14.003], [-12.824, 0.232, 14.107], [-1.588, 0.609, 13.834], [-8.881, 0.777, 14.03], [-7.11, 0.176, 14.767], [-14.544, 0.684, 14.711], [-1.977, 1.864, 15.135], [-8.798, 2.336, 15.022], [-3.981, 4.648, 15.141], [-11.947, 4.187, 15.076], [-3.758, 4.764, 17.468], [-7.066, 5.333, 17.611], [-10.341, 6.076, 17.755], [-13.606, 6.726, 17.614], [-16.825, 7.234, 17.389], [-5.095, 7.742, 17.554], [-8.902, 2.911, 17.277], [-12.16, 3.67, 17.351], [-15.468, 4.259, 17.616], [-5.808, 4.497, 20.289], [-9.058, 5.079, 20.348], [-12.413, 5.735, 20.319], [-15.712, 6.357, 20.29], [-3.958, 6.933, 20.308], [-7.245, 7.551, 20.222], [-10.505, 8.192, 20.291], [-14.269, 3.308, 20.302], [-17.564, 3.899, 20.297], [-4.486, 3.378, 23.003], [-7.76, 3.984, 23.003], [-11.034, 4.59, 23.003], [-14.308, 5.196, 23.003], [-17.582, 5.802, 23.003], [-5.866, 6.408, 23.003], [-9.14, 7.014, 23.003], [-12.414, 7.62, 23.003], [-15.687, 8.226, 23.003], [-4.465, 5.314, 25.702], [-7.739, 5.92, 25.702], [-11.013, 6.526, 25.702], [-14.287, 7.132, 25.702], [-17.561, 7.738, 25.702], [-5.845, 8.344, 25.702], [-9.634, 3.496, 25.702], [-12.908, 4.102, 25.702], [-16.182, 4.708, 25.702]]}, "run_times": ["search of a film's placings with PET-MAD (116 atoms): 160 s on 16 vCPUs (AMD EPYC).", "r²SCAN+rVV10 relaxation of a slab, 5 runs (36 to 116 atoms): 33 to 376 s each on 16 vCPUs (AMD EPYC).", "r²SCAN+rVV10 levels of a slab (116 atoms): 76 s on 16 vCPUs (AMD EPYC)."]}